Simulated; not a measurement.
{"formula": "PdCu3Al2", "space_group": "C2/m", "property": "optical response and colour of a metal", "method": {"name": "r²SCAN", "program": "dft", "known_error": "In our tests on 21 metals, its reflectance near 633 nm missed the measured one by 4 percentage points in the median, but by 19 to 28 in copper, TiN and AuAl₂, and in an earlier test by 38 in VN."}, "notes": ["The spectrum is that of independent particles, without local fields or spin–orbit coupling. The free electrons' damping isn't calculated, but taken as 0.1 eV. The transitions between bands are smeared by 0.1 eV, and their lifetimes, which would smooth peaks and dips, are left out.", "A reflectance is a flat surface's at normal incidence, and the colour is that of its mirror reflection in daylight. They and ε are means over polarisations. The film is free-standing and has that mean ε, and the sunlight is AM1.5G. The sphere is far smaller than the wavelength, and a value for a range is a mean over photon energy.", "r²SCAN puts the filled d bands of Cu too high, so any transitions from them begin too low, in a true metal by some tenths of an eV.", "The lowest plasmon is taken as the first energy at which ε₁ rises through zero with an ε₂ under 2, or under 5 if that zero is sharp. The strongest peak of energy loss can lie far higher. Over 8 eV ε₁ often grazes zero, so the plasmon can be many eV wide, and another zero could have counted. Its energy hasn't been tested against measurement."], "structure": {"cell": {"a": 11.666, "b": 3.737, "c": 8.074, "beta": 117.5}, "sites": [["Pd", "4i", 0.133, 0, 0.1134], ["Cu", "4i", 0.044, 0, 0.3819], ["Cu", "4i", 0.2857, 0, 0.6102], ["Cu", "4i", 0.3815, 0, 0.3842], ["Al", "4i", 0.2031, 0, 0.8497], ["Al", "4i", 0.4774, 0, 0.1505]], "relaxed_in": "r²SCAN", "starting_structure": "a calculated one from the Alexandria database"}, "values": {"unscreened_plasma_energy_of_free_electrons_eV": 6.71, "least_unscreened_plasma_energy_over_polarisations_eV": 5.96, "polarisation_of_plasmon_and_onset": "in the direction in which the crystal conducts best", "lowest_plasmon_eV": 16.91, "interband_onset_eV": null, "reflectance_percent": {"450 nm": 51, "550 nm": 50, "633 nm": 64, "650 nm": 68}, "permittivity_at_633_nm": {"ε1": -7.9, "ε2": 8.7}, "interband_ε2": {"0.5 eV": 90, "0.75 eV": 48, "1 eV": 25, "1.25 eV": 12, "1.5 eV": 9.3, "2 eV": 8.3, "3 eV": 11, "5 eV": 6.6}, "plasmonic_quality_−ε1/ε2_at_633_nm": 0.91, "colour_CIELAB": {"L*": 78, "a*": 7, "b*": 2, "C*": 7}, "sunlight_absorbed_by_an_opaque_piece_percent": 28, "daylight_through_a_10_nm_film_percent": 38, "width_of_hyperbolic_range_eV": 0.0, "absorption_of_a_small_sphere_in_water_um2_per_um3": {"400 to 700 nm": 22, "700 to 1350 nm": 3.0}, "mean_interband_ε2_from_800_to_2500_nm": 32}, "ground_state": {"method": "r²SCAN", "program": "dft", "energy_above_hull_meV_per_atom": 108, "magnetic_order": "none"}, "notes_on_the_results": {"notes": ["The free electrons' plasma energy is 6.71 eV (7.3 along b, 6.7 at 13° from a and 6.0 at 41° from c). The plasmon is given for light polarised in the direction in which the crystal conducts best. With the transitions between bands, the lowest plasmon lies at 16.91 eV, where that polarisation's ε₁ rises through zero and ε₂, with the free electrons' part, is 0.89.", "Up to 8 eV, the mean ε₂ of the transitions between bands has a local peak of 12 at 2.7 eV. For light polarised in the direction in which the crystal conducts best, the ε₂ of the transitions between bands is already over 1 at 0.3 eV, the lowest energy that is looked at, so no onset is given. A clear window, in which it stays under 1 just above the plasmon, is looked for only where the plasmon lies under 5 eV.", "At 633 nm, depending on the polarisation, the reflectance runs from 63 to 66%, a contrast of 3 points.", "The absorption of a small sphere of it in water has no strong, clear peak between 0.5 and 5 eV, but rises to 71 μm² per μm³ by 5 eV. The sphere's plasmon needs ε₁ near −3.5 and a small ε₂."]}, "run_times": {"this_property": ["r²SCAN single point with independent-particle optics (12 atoms, 432 k-points, 144 bands, k·p interpolation between the k-points): 71 s on 16 vCPUs (Intel Xeon)."]}}